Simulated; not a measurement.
{"formula": "Pt3CuAg2", "space_group": "P-3m1", "property": "surface energy and work function", "of": {"face": "(1 0 -1 0)", "termination": "PtAg, with PtCu at 0.80 Å beneath it as cut"}, "method": {"name": "r²SCAN on a slab", "program": "dft", "known_error": "In our r²SCAN tests, work functions were 0.2 eV too low on average and up to 0.7 (37 faces of 16 crystals), and five elements' mean surface energies within 21% of measurement; compounds' are untested."}, "notes": ["The surface stress is rough: in our test on one face of a metal, it went from 0.8 to 1.9 N/m with the mesh and the thickness.", "The slab is bare and stoichiometric. A learned potential (PET-OMat) chose its cut and starting positions, from which r²SCAN relaxed it. A reconstruction may have been missed, and no other thickness was tried.", "The values leave out spin–orbit coupling."], "values": {"surface_energy_J_per_m2": 1.64, "work_function_eV": 4.88, "tensile_surface_stress_averaged_over_directions_N_per_m": 1.4, "outer_atoms_move_out_from_slab_middle_A": {"Pt": -0.18, "Ag": -0.04}}, "structure": {"cell": {"a": 2.773, "c": 13.713}, "sites": [["Pt", "1a", 0, 0, 0], ["Pt", "2d", "1/3", "2/3", 0.3488], ["Cu", "1b", 0, 0, 0.5], ["Ag", "2d", "1/3", "2/3", 0.8259]], "relaxed_in": "r²SCAN", "starting_structure": "a calculated one from the Open Quantum Materials Database", "slab": {"atoms": 30, "thickness_A": 12.0, "surface_cell": {"a": 2.77, "b": 13.71, "gamma": 90.0}}}, "ground_state": {"method": "r²SCAN", "program": "dft", "energy_above_hull_meV_per_atom": 4, "magnetic_order": "none"}, "notes_on_the_results": {"notes": ["The cut breaks 15.8 Pt–Ag (2.88 Å), 15.8 Pt–Pt (2.77 Å), 10.5 Ag–Ag (2.77 Å), 5.3 Cu–Cu (2.77 Å) and 5.3 Pt–Cu (2.62 Å) bonds per nm², for the two new faces together."]}, "run_times": {"this_property": ["The learned potential PET-OMat, first guess at the structure, which DFT may not use (6 atoms): 8 s on 4 vCPUs (AMD EPYC).", "The learned potential PET-OMat, screening and relaxations of candidate slabs, 3 runs (at most 112 atoms): from 36 s (1 face) to 2.5 min (14 faces) on 16 vCPUs, summing to 4.0 min.", "r²SCAN relaxation in a fixed cell, 2 runs (6 atoms, 169 k-points, cell with vacuum, 4 steps): 11 to 13 s each on 4 vCPUs (Intel Xeon).", "r²SCAN relaxation in a fixed cell, 4 runs (cell with vacuum, 4 steps): from 30 s (30 atoms, 39 k-points) to 5.3 min (60 atoms, 26 k-points) on 16 vCPUs (Intel Xeon), summing to 11 min.", "r²SCAN single point, 5 runs (6 atoms): from 14 s (400 k-points, cell with vacuum) to 91 s (2,240 k-points) on 4 vCPUs (Intel Xeon), summing to 3.8 min.", "r²SCAN single point, 5 runs: from 50 s (30 atoms, 80 k-points, cell with vacuum) to 2.4 min (60 atoms, 40 k-points, cell with vacuum) on 16 vCPUs (Intel Xeon), summing to 7.9 min.", "Together these used 6.3 vCPU-hours.", "These runs were for 6 cuts of its faces together."]}}